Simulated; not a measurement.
{"formula": "Ba2MnMoO6", "space_group": "Fm-3m", "property": "magnetic ordering temperature, exchange couplings and magnons", "method": {"name": "r²SCAN+U (U = 1.7 eV on Mn and 2.7 eV on Mo) fit to collinear orders' energies, with a classical Monte Carlo", "program": "The DFT code and UppASD 6.0.2", "known_error": "On oxides and fluorides with a U it was mostly too low, and came within a quarter of the measured ordering temperature for 7 of 9 in our first test but only 1 of 11 in a second, where it gave 0.1 to 2 times the measured one, and it was far too high for a ferromagnetic iodide."}, "notes": ["The couplings are from the energies of collinear orders, with the relaxed crystal held. 10 runs were made, in cells of up to 40 atoms. The k-meshes have 16 to 36 points.", "The Curie–Weiss temperature is much rougher than an ordering temperature, and can have the wrong sign where couplings compete.", "A coupling's neighbours are the number of such pairs that an atom of its first site has, on average.", "With the same couplings, quantum spins S would have mean-field and Curie–Weiss temperatures (S + 1)/S times as large as these classical ones.", "With a U the couplings and magnons may still be too strong. Classical spins order too low, which can hide that in the temperature.", "The remaining notes are on the crystal's structure and ground state.", "In our tests on oxides of divalent Mn or Ni, the gap in r²SCAN with a U was mostly too narrow, by up to 1.8 eV.", "r²SCAN+U can choose the wrong magnetic order, or give one to a crystal that really has none."], "caution": "Some of these results are doubtful; see the notes after them.", "values": {"neel_temperature_K": 11, "mean_field_temperature_K": 21, "curie_weiss_temperature_K": -73, "model_keeps_the_order": true, "magnon_bandwidth_meV": 4.9, "mean_spins_with_what_they_induce_μB": {"Mn": 5.0}, "chief_couplings": [{"pair": "Mn–Mn", "distance_Å": 5.8, "neighbours": 12, "spins": "half opposed", "J_meV": -1.13}, {"pair": "Mn–Mn", "distance_Å": 8.2, "neighbours": 6, "spins": "opposed", "J_meV": -0.91}]}, "structure": {"cell": {"a": 8.202}, "sites": [["Ba", "8c", 0.25, 0.25, 0.25], ["Mn", "4a", 0, 0, 0], ["Mo", "4b", 0.5, 0.5, 0.5], ["O", "24e", 0.2653, 0, 0]], "relaxed_in": "r²SCAN+U (U = 1.7 eV on Mn and 2.7 eV on Mo)", "starting_structure": "a measured one from the Crystallography Open Database"}, "measured": ["The measured magnetic order of its Mn atoms is antiferromagnetic, in a non-collinear pattern, at 1.5 K, by neutron diffraction, on a powder (Coomer et al., APL Materials, 2023).", "The measured Néel temperature of its Mn atoms is 9.37 K, though 7.9 K by muon spin relaxation, by neutron diffraction, on a powder (Coomer et al., APL Materials, 2023).", "A real order can be non-collinear, or repeat over a longer distance than any of the few arrangements that are calculated."], "ground_state": {"method": "r²SCAN+U", "program": "dft", "energy_above_hull_meV_per_atom": 0, "magnetic_order": "antiferromagnetic"}, "notes_on_the_results": {"notes": ["They are fitted to E = −Σ J e·e over pairs of unit vectors, so a positive J favours parallel spins. There are 2 couplings, out to 8.2 Å, which take in those of longer bonds. The fit misses the energies by 0.10 meV per spin, where those energies span 12 meV per spin.", "All of one atom's couplings add up to: Mn +5.44 meV. In such a sum each counts as positive where it favours this order. In the model, parallel spins lie 12 meV per spin above this order, with the structure held.", "In the model this order is stable against every small turn, so no spiral, canting or other order lies lower.", "The order's stiffness depends on distant couplings, which stand in for all longer ones, so the Monte Carlo's figure is rough. Couplings that oppose this order cancel 55% of those that favour it. The Monte Carlo's figure is sensitive to errors in that share.", "The magnons are from linear spin-wave theory without anisotropy, and long waves travel at 3.5 km/s in the fastest direction and 1.4 in the slowest. But the long waves depend too much on distant couplings for that to be given as a value."]}, "run_times": {"this_property": ["r²SCAN+U single point, 8 runs (spin-polarised): from 35 s (20 atoms, 32 k-points) to 2.4 min (40 atoms, 16 k-points) on 4 vCPUs, summing to 8.5 min.", "r²SCAN+U single point, 2 runs (40 atoms, 16 k-points, spin-polarised): 59 to 61 s each on 16 vCPUs (Intel Xeon).", "UppASD, classical Heisenberg Monte Carlo temperature scan with the model's ground state and spin waves (2 spins and 18 couplings per cell, supercells of some thousands of spins): 24 s on 16 vCPUs (AMD EPYC).", "Together these used 73 vCPU-minutes."]}}